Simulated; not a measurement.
{"formula": "Mg2NiAs2", "space_group": "P6_3/mmc", "property": "relaxed structure and formation energy", "method": {"name": "r²SCAN", "program": "dft", "known_error": "On compounds other than oxides and halides in our tests, it missed measured formation enthalpies by 0.06 eV per atom and volumes by 1.6% on average. Its competing phases and elements may have used any of our builds. Put on one zero, their energies agreed within 0.13 meV per atom in nine of ten, but about one magnetic run in fifty ended in another state."}, "notes": ["A learned potential took the relaxation's first steps, and DFT finished it. No distortion of lower symmetry was looked for, except any that an order of spins or orbitals brings, so the crystal may be unstable against one.", "The hull is built from a list of measured and predicted phases of these elements, in the same method. Most of those were relaxed by a learned potential and then loosely by DFT, which in a few left the potential's cell as it was.", "In our tests the cohesive energies of 22 transition metals missed by 0.4 eV per atom on average, and a compound carries its elements' errors in proportion.", "The states at the Fermi level are averaged over about 0.1 eV.", "A label such as As1 counts that element's sites, in the structure's order.", "The formation energy is relative to hcp Mg, ferromagnetic fcc Ni and black As (not its usual form).", "Our list of phases has no other structure of this formula, so none was compared."], "values": {"formation_energy_eV_per_atom": -0.493, "energy_above_hull_meV_per_atom": 135, "cohesive_energy_eV_per_atom": 3.26, "band_gap_eV": 0.0, "states_at_fermi_level_per_eV_per_atom": 0.59, "unenhanced_sommerfeld_coefficient_mJ_per_K2_per_mol_of_atoms": 1.39, "density_g_per_cm3": 5.0, "volume_Å3_per_atom": 17.06, "magnetic_order": "none", "dimensions_of_bonding": 3, "is_polar": false, "nearest_neighbours_Å": {"Ni–As": 2.36, "Mg–As": 2.68}, "neighbours": {"Mg": "6 As (3 at 2.68 and 3 at 2.90 Å) and 3 Ni at 2.90 Å [MgAs₆ octahedron, angles 85 to 99°]", "Ni": "5 As (3 at 2.36 and 2 at 2.96 Å) and 6 Mg at 2.90 Å [distorted NiAs₅ trigonal bipyramid]", "As1": "6 Mg at 2.68 Å and 2 Ni at 2.96 Å", "As2": "3 Ni at 2.36 Å and 6 Mg at 2.90 Å"}, "shortest_distances_of_other_pairs_Å": {"Mg–Mg": 3.37}, "lowest_mixture_of_other_formulas": [{"formula": "Mg3As2", "space_group": "Ia-3", "share_of_atoms": 0.667, "formation_energy_eV_per_atom": -0.794, "structure_is_from": "the Materials Project"}, {"formula": "Ni11As8", "space_group": "P4_12_12", "share_of_atoms": 0.278, "formation_energy_eV_per_atom": -0.309, "structure_is_from": "the Materials Project"}, {"formula": "Ni12As5", "space_group": "I4/m", "share_of_atoms": 0.055, "formation_energy_eV_per_atom": -0.224, "structure_is_by_analogy": true}], "energy_above_that_mixture_meV_per_atom": 135}, "structure": {"cell": {"a": 4.083, "c": 11.82}, "sites": [["Mg", "4f", "1/3", "2/3", 0.6074], ["Ni", "2b", 0, 0, 0.25], ["As", "2a", 0, 0, 0], ["As", "2c", "1/3", "2/3", 0.25]], "relaxed_in": "r²SCAN", "before_relaxation": {"source": "a calculated one from the Alexandria database", "space_group": "P6_3/mmc", "cell": {"a": 4.133, "c": 11.841}, "sites": [["Mg", "4f", "1/3", "2/3", 0.6077], ["Ni", "2b", 0, 0, 0.25], ["As", "2a", 0, 0, 0], ["As", "2c", "1/3", "2/3", 0.25]]}}, "notes_on_the_results": {"notes": ["Through its 6 As, Mg shares faces with 1 Mg and 3 Ni, edges with 9 Mg, and corners with 9 Mg (Mg–As–Mg 132 to 180°) and 6 Ni. Through its 5 As, Ni shares faces with 6 Mg, and corners with 12 Mg and 8 Ni (Ni–As–Ni 120 to 180°).", "No lower state came from starting with parallel or opposed spins."]}, "run_times": {"relaxation_and_ground_state": ["The learned potential PET-OMat, first guess at the structure, which DFT may not use (10 atoms): 9 s on 4 vCPUs (AMD EPYC).", "r²SCAN single point, 9 runs (10 atoms): from 8 s (243 k-points, light settings) to 22 s (243 k-points, spin-polarised, light settings) on 4 vCPUs (AMD EPYC), summing to 2.1 min.", "r²SCAN single point, 3 runs (20 atoms, spin-polarised, light settings): from 14 s (150 k-points) to 15 s (162 k-points) on 16 vCPUs (AMD EPYC), summing to 44 s.", "r²SCAN relaxation (10 atoms, 324 k-points, 5 steps): 9 s on 16 vCPUs (AMD EPYC).", "r²SCAN single point with band energies (10 atoms, 400 k-points, bands at 128 k-points): 8 s on 16 vCPUs (AMD EPYC).", "Together these used 25 vCPU-minutes."]}}